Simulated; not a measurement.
{"molecule": "B(OiPr)", "what": "How isopropoxoboron ionises, takes up an electron and breaks into ions, in the gas", "formula": "C3H7BO", "ligands": {"OiPr": "isopropoxo"}, "about": "Each species is calculated as one molecule in vacuum, in its lowest form found. Molecules are chosen to fill series, and some have never been made.", "series": ["The ions of M(OiPr), in the gas", "The ions of BX, in the gas", "The ions of BHₙ(OiPr), in the gas", "The ions of BMeₙ(OiPr), in the gas", "The ions of BClₙ(OiPr), in the gas", "The ions of B(OiPr)ₙ, in the gas", "Ions by the loss of OiPr from M(OiPr), in the gas", "Ions by the loss of X from BX, in the gas", "Ions by the loss of OiPr from BHₙ(OiPr), in the gas", "Ions by the loss of OiPr from BMeₙ(OiPr), in the gas", "Ions by the loss of OiPr from BClₙ(OiPr), in the gas", "Ions by the loss of OiPr from B(OiPr)ₙ, in the gas"], "method": {"program": "PySCF 2.15.1, with density fitting. Our own code converges most of its orbitals, by direct minimisation, moves the atoms, and does some of its sums in a faster order.", "structures": "Relaxed in ωB97X-D3(BJ) and def2-TZVP (def2-SVP on C and H past 12 atoms), with core potentials beyond Kr, and with diffuse s and p functions for an anion. Differences of its forces gave the harmonic vibrations. Hirshfeld's charges and spins rest on spherical, spin-restricted Hartree–Fock atoms in their ground configurations, with fractional fillings.", "search": "A neutral's shapes, conformers and spins were searched with the learned potential OrbMol-v2, and then with DFT. Each ion was relaxed in its likely spins, first in def2-SVP, from the neutral's structure, from forms that the potential proposed and, with up to 8 atoms, from stretched and bent ones. It's the lowest form that any start reached, even if its bonds changed. Other isomers weren't searched for, and may lie lower.", "energies": "Differences of single points on those structures, with all electrons and scalar relativity (X2C), in x2c-TZVPPall with diffuse s, p and d functions (on H, x2c-TZVPall with a diffuse s). Each electronic state is the lowest found in ωB97X-D3(BJ), and the other methods start from it. Open shells are unrestricted, and so is a singlet where that was found to lower it. The main method is ωB97M-V, whose VV10 term is added after convergence, and B2GP-PLYP is a double hybrid. Each species has the spin that is lowest in ωB97M-V, unless all three other functionals put another lower. PBE0, and r²SCAN more so, tend to spread a hole or an extra electron too widely, which makes such ions too stable. An anion counts only if it holds its electron, in ωB97M-V and at its own structure, since the energy of one that doesn't depends on the basis.", "CCSD(T)": "On BHandHLYP's determinant of the same state, in x2c-QZVPPall with diffuse s to f functions (on H, x2c-TZVPPall with diffuse s and p). The empty orbitals are cut to the natural ones with fillings over about 10⁻⁴, and MP2 adds the rest. The valence is correlated, with the outer core of groups 1 to 12 and the filled d shell of groups 13 and 14. It isn't extrapolated to a complete basis.", "shared_terms": "Every method's value includes the same spin–orbit shift, from two-component X2C with Boettger's screening, in a split-valence basis, with 30% exact and 70% non-collinear Slater exchange, whose spin part is scaled where a transition metal's spin would otherwise change. In tests that scaling itself lowered a state by up to 0.14 eV (2% of an ionisation energy), and which states had it isn't recorded. The shift can also miss much of a degenerate level's lowering, which matters most in small radicals of heavy metals. Adiabatic values and thresholds are for 0 K, with the same unscaled zero-point energies. Vertical ones have none. An affinity is positive where the anion lies below the neutral.", "neutrals_whose_search_was_refined_in_PBE0-D3(BJ)_in_dft": ["OiPr"]}, "checks_against_measurements": ["On 58 measured vertical ionisation energies of main-group molecules (all closed-shell, and mostly halides, hydrides and organics), ωB97M-V is off by a mean of 0.14 eV (1.3%), which passes the limit of 3% that was set beforehand, as do its trends. It had no case like this one, so this counts as unchecked.", "On 34 measured adiabatic ionisation energies of main-group molecules (mostly small hydrides, halides and alkyls, and none of Ga, In, Sn or Zn), ωB97M-V is off by a mean of 0.16 eV (1.6%), which passes the limit of 3% that was set beforehand, as do its trends. It had no case like this one, so this counts as unchecked.", "On 16 measured thresholds of dissociative ionisation (of halomethanes, three hydrides and three carbonyls), ωB97M-V is off by a mean of 0.25 eV (2.1%), which passes the limit of 3% that was set beforehand, as do its trends. It had no case like this one, so this counts as unchecked.", "Vertical affinities and the other thresholds have no check of their own."], "check_of_the_search": "120 of these molecules, of up to 25 atoms, were drawn at random and calculated again from other starts, with twice the search. Of 63 main-group ones, 59 kept their ionisation energies and adiabatic affinity within 0.05 eV (about 0.5% of an ionisation energy), and in 1 a value changed by over 0.2 eV or only one search found the ion. Of 57 with a transition metal, 54 kept their ionisation energies and adiabatic affinity within 0.05 eV (about 0.5% of an ionisation energy), and in none a value changed by over 0.2 eV or only one search found the ion.", "check_in_a_second_code": "Psi4 1.11 repeated ωB97M-V's single points for 56 small molecules drawn at random, from its own first guess and with no search for the electronic state. Of 99 adiabatic ionisation energies and affinities, 88 agree within 0.02 eV (about 0.2% of an ionisation energy, or 1% of an affinity), and 9 differ by over 0.1 eV. In 8 of those Psi4's total energies are the higher, as they would be if it stopped in a higher state. The median difference is 0.3 meV. ", "ionisation": {"vertical_ionisation_energy": {"eV": {"ωB97M-V": 9.02, "PBE0-D3(BJ)": 8.74, "r²SCAN-D4": 8.59, "B2GP-PLYP-D3(BJ)": 8.78, "CCSD(T)": 8.99}, "agreement": "They agree on its sign, and span 0.43 eV (5% of ωB97M-V's).", "of_which_eV": {"spin–orbit": 0.0}}, "adiabatic_ionisation_energy": {"eV": {"ωB97M-V": 8.64, "PBE0-D3(BJ)": 8.4, "r²SCAN-D4": 8.24, "B2GP-PLYP-D3(BJ)": 8.41, "CCSD(T)": 8.64}, "agreement": "They agree on its sign, and span 0.40 eV (5% of ωB97M-V's).", "of_which_eV": {"zero-point": 0.0, "spin–orbit": 0.0}}, "the_ion's_relaxation_from_the_neutral's_structure_in_ωB97M-V_eV": -0.38, "the_orbital_that_is_emptied_in_ωB97M-V": {"percent_on": {"B 2s": 66, "B 2p": 24}, "rms_radius_Å": 1.3, "without_that_electron_it_is_a": "doublet"}}, "attachment": {"notes": ["At the neutral's structure, B(OiPr)⁻ isn't bound in these calculations, so no vertical affinity is given.", "No form of B(OiPr)⁻ was found that holds its electron and lies less than 1 eV above B(OiPr), in ωB97X-D3(BJ) and without zero-point energy.", "With its dipole of 4.5 D in ωB97M-V, the neutral may hold an electron very weakly at its own structure, farther out than these bases reach."]}, "breaking": {"a_threshold_is": "The least energy that an electron has to bring, for two parts at rest in their lowest forms. An ion can appear later than that, since no barrier or rate of breaking is calculated, and attachment happens only at the molecule's resonances, which aren't calculated either. A negative threshold means that the step gives out energy. To break a bond into neutrals or an ion pair, an electron usually has to excite the molecule first, which can take several eV more than the energy given. Only the breaks that are listed were calculated, and another, such as one within a ligand or the loss of H2 or HX, may need less.", "breaks": [{"parts": [{"species": "B", "name": "boron atom", "spins": {"B": "doublet", "B⁺": "singlet", "B⁻": "triplet"}, "in_ωB97M-V_eV": {"adiabatic ionisation energy": 8.25, "adiabatic electron affinity": 0.32}}, {"species": "OiPr", "name": "isopropoxyl radical", "spins": {"OiPr": "doublet", "OiPr⁺": "singlet", "OiPr⁻": "singlet"}, "in_ωB97M-V_eV": {"adiabatic ionisation energy, to OiPr⁺ (rearranged)": 5.56, "adiabatic electron affinity": 1.72}, "notes": ["OiPr⁺ has 1 stretched or broken C–H bond (1.89 Å) and 1 new O–H contact at a bonding distance (0.98 Å).", "In the search's def2-SVP, the lowest form with the neutral's bonds is a triplet 4.2 eV higher, which may not be a minimum."]}], "thresholds": [{"bond dissociation energy at 0 K": "B(OiPr) → B + OiPr", "eV": {"ωB97M-V": 6.4, "PBE0-D3(BJ)": 6.21, "r²SCAN-D4": 6.14, "B2GP-PLYP-D3(BJ)": 6.32, "CCSD(T)": 6.29}, "agreement": "They agree on its sign, and span 0.26 eV (4% of ωB97M-V's).", "of_which_eV": {"zero-point": -0.15, "spin–orbit": 0.0}}, {"dissociative ionisation": "e⁻ + B(OiPr) → B⁺ + OiPr + 2 e⁻", "eV": {"ωB97M-V": 14.65, "PBE0-D3(BJ)": 14.85, "r²SCAN-D4": 14.9, "B2GP-PLYP-D3(BJ)": 14.78, "CCSD(T)": 14.52}, "agreement": "They agree on its sign, and span 0.38 eV (3% of ωB97M-V's).", "of_which_eV": {"zero-point": -0.15, "spin–orbit": 0.0}, "dissociation_energy_of_B(OiPr)⁺_into_these_in_ωB97M-V_eV": 6.01}, {"dissociative ionisation": "e⁻ + B(OiPr) → B + OiPr⁺ (rearranged) + 2 e⁻", "eV": {"ωB97M-V": 11.97, "PBE0-D3(BJ)": 11.86, "r²SCAN-D4": 11.83, "B2GP-PLYP-D3(BJ)": 11.91, "CCSD(T)": 11.95}, "agreement": "They agree on its sign, and span 0.14 eV (1% of ωB97M-V's).", "of_which_eV": {"zero-point": -0.1, "spin–orbit": 0.0}, "dissociation_energy_of_B(OiPr)⁺_into_these_in_ωB97M-V_eV": 3.33}, {"dissociative attachment": "e⁻ + B(OiPr) → B⁻ + OiPr", "eV": {"ωB97M-V": 6.08, "PBE0-D3(BJ)": 5.74, "r²SCAN-D4": 5.57, "B2GP-PLYP-D3(BJ)": 6.1, "CCSD(T)": 6.04}, "agreement": "They agree on its sign, and span 0.53 eV (9% of ωB97M-V's).", "of_which_eV": {"zero-point": -0.15, "spin–orbit": 0.0}}, {"dissociative attachment": "e⁻ + B(OiPr) → B + OiPr⁻", "eV": {"ωB97M-V": 4.68, "PBE0-D3(BJ)": 4.58, "r²SCAN-D4": 4.47, "B2GP-PLYP-D3(BJ)": 4.54, "CCSD(T)": 4.46}, "agreement": "They agree on its sign, and span 0.22 eV (5% of ωB97M-V's).", "of_which_eV": {"zero-point": -0.2, "spin–orbit": 0.0}}, {"ion pair": "e⁻ + B(OiPr) → B⁻ + OiPr⁺ (rearranged) + e⁻", "eV": {"ωB97M-V": 11.64, "PBE0-D3(BJ)": 11.39, "r²SCAN-D4": 11.25, "B2GP-PLYP-D3(BJ)": 11.69, "CCSD(T)": 11.7}, "agreement": "They agree on its sign, and span 0.45 eV (4% of ωB97M-V's).", "of_which_eV": {"zero-point": -0.1, "spin–orbit": 0.0}}]}], "notes": ["In ωB97M-V the lowest dissociative ionisation here is e⁻ + B(OiPr) → B + OiPr⁺ (rearranged) + 2 e⁻, at 11.97 eV. It's the lowest in the other methods too.", "Of the thresholds given, the lowest whose ion keeps its own bonds is e⁻ + B(OiPr) → B⁺ + OiPr + 2 e⁻, at 14.65 eV.", "In ωB97M-V the lowest dissociative attachment here is e⁻ + B(OiPr) → B + OiPr⁻, at 4.68 eV. It's the lowest in the other methods too."]}, "structures": [{"species": "B(OiPr)", "spin": "singlet", "spins_relaxed": ["singlet", "triplet"], "starts_relaxed": {"by the learned potential": 30, "by DFT": 2}, "in_ωB97X-D3(BJ)": {"parts": [{"part": "B", "count": 1, "Hirshfeld_charge_e": -0.05}, {"part": "OiPr", "count": 1, "distances_Å": {"B–O": 1.282}, "Hirshfeld_charge_e": 0.05}], "zero_point_energy_eV": 2.738, "atoms_Å": "B 0.000 0.000 0.000; C 2.235 -2.252 -0.714; C 1.329 -1.492 -1.664; C 2.052 -0.434 -2.475; O 0.269 -0.865 -0.907; H 2.989 -2.798 -1.286; H 1.662 -2.966 -0.120; H 2.743 -1.559 -0.038; H 0.814 -2.189 -2.329; H 2.557 0.273 -1.813; H 1.351 0.116 -3.106; H 2.798 -0.911 -3.115"}}, {"species": "B(OiPr)⁺", "spin": "doublet", "⟨S²⟩_in_ωB97M-V": 0.76, "starts_relaxed": {"by the learned potential": 14, "by DFT": 2}, "in_ωB97X-D3(BJ)": {"parts": [{"part": "B", "count": 1, "Hirshfeld_charge_e": 0.62, "Hirshfeld_spin": 0.99}, {"part": "OiPr", "count": 1, "distances_Å": {"B–O": 1.21}, "Hirshfeld_charge_e": 0.38, "Hirshfeld_spin": 0.01}], "zero_point_energy_eV": 2.733, "atoms_Å": "B 0.000 0.000 0.000; C -1.309 -0.844 3.136; C -1.563 -1.471 1.798; C -1.133 -2.896 1.614; O -0.693 -0.631 0.766; H -0.275 -0.985 3.454; H -1.569 0.215 3.147; H -1.959 -1.356 3.852; H -2.554 -1.261 1.400; H -1.774 -3.504 2.258; H -1.272 -3.235 0.587; H -0.098 -3.044 1.927"}}], "run_times": ["search over shapes, conformers and spins, with the learned potential OrbMol-v2 (12 atoms): 33 s on 4 vCPUs (AMD EPYC).", "ωB97X-D3(BJ) relaxations of a neutral species, with its vibrations, and its single points in four functionals and with spin–orbit coupling, and its ions at that structure, its Hartree–Fock orbitals and its dipole in small fields, in PySCF, 3 runs (1 to 12 atoms): 18 to 657 s each on 4 vCPUs (AMD EPYC).", "CCSD(T) in a quadruple-zeta basis, in PySCF, 6 runs (11 to 12 atoms): 56 to 615 s each on 8 vCPUs (AMD EPYC).", "search over the ions' shapes, conformers and spins, with the learned potential OrbMol-v2, 2 runs (11 to 12 atoms): 27 to 86 s each on 4 vCPUs (AMD EPYC).", "ωB97X-D3(BJ) relaxations of a cation, with its vibrations, and its single points in four functionals and with spin–orbit coupling, in PySCF, 3 runs (1 to 12 atoms): 7 to 741 s each on 4 vCPUs (AMD EPYC).", "ωB97X-D3(BJ) relaxations of an anion, in PySCF (12 atoms): 269 s on 4 vCPUs (AMD EPYC).", "CCSD(T) in a quadruple-zeta basis, in PySCF, 3 runs (1 atoms): 6 to 8 s each on 4 vCPUs (AMD EPYC).", "ωB97X-D3(BJ) relaxations of an anion, with its vibrations, and its single points in four functionals and with spin–orbit coupling, in PySCF, 2 runs (1 to 11 atoms): 12 to 451 s each on 4 vCPUs (AMD EPYC)."]}